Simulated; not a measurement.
{"material": "amorphous Si₈₅Al₁₅ oxide", "family": "silicate glasses and oxynitrides", "design": {"base": "Si", "second": "Al", "second_percent": 15, "third": null, "third_percent": 0, "fourth": null, "fourth_percent": 0, "nitrogen": 0}, "nominal_atomic_percent": {"Al": 5.13, "O": 65.81, "Si": 29.06}, "method": "One cell of this glass, which learned potentials quenched from the melt and DFT then relaxed. One cell's values scatter about the glass's. Springs kept the hot anions from pairing. So fast a quench leaves more disorder than a real glass has, and the composition may really crystallise or unmix. VASP then calculated the cells in r²SCAN+rVV10 at one k-point, without spin. A learned potential proposes how the ions follow a strain or a field, and directions in which it slides are pinned. That can leave one cell's modulus a fifth too high. The moduli are Voigt's averages, an upper bound. Neighbours are counted within 1.32 times the cation's usual distance to its three nearest anions, and their means are over the cations. The mean bond length averages each kind of bond's median. The formation energy is from the elements' crystals and molecules, with no correction. The electrons' responses are plain r²SCAN's. The spectrum is of independent electrons on a finer mesh, with the empty bands raised by HSE06's shift. Tauc's line is fitted where α is 30,000 to 200,000 per cm, and no gap is given where it ends well below the cells' lowest transitions. The index is at 633 nm, from ε∞ in a finite field, with that spectrum's dispersion.", "check_against_measurements": {"summary": "Against measurements on dense films and bulk glasses of oxides and oxynitrides, this method's mean error, and its root-mean-square error in a change, were: density 1% low and 5% (45 cases); Young's modulus 18% low and 21% (29 cases); index 1% high and 3% (34 cases); dielectric constant κ 3% low and 37% (76 cases); Tauc gap 13% low and 23% (31 cases, and 1 with no value). Over amorphous materials of all sorts, they were 1% high and 2% for 50 bond lengths, and 1% high and 13% for 53 coordination numbers. No formation energy or thermal conductivity was compared.", "properties": {"density": {"bar": "met", "least_change_taken_as_resolved": "12%"}, "Young's modulus": {"bar": "missed, with an error in a change of 21% (23% among films), against a bar of 11% and 64% for predicting no change", "least_change_taken_as_resolved": "26%"}, "refractive index": {"bar": "missed, with an error in a change of 4.1% among films, against a bar of 3.5% and 19% for predicting no change", "least_change_taken_as_resolved": "7%"}, "dielectric constant κ": {"bar": "missed, with an error in a change of 37% (45% among films), against a bar of 15% and 90% for predicting no change", "least_change_taken_as_resolved": "57%"}, "Tauc gap": {"bar": "missed, with an error in a change of 23%, against a bar of 9% and 39% for predicting no change", "least_change_taken_as_resolved": "26%"}, "mean bond length": {"bar": "missed, with an error in a change of 2.7% among films, against a bar of 2% and 22% for predicting no change", "least_change_taken_as_resolved": "4%"}, "mean coordination number": {"bar": "missed, with an error in a change of 13% (15% among films), against a bar of 10% and 69% for predicting no change", "least_change_taken_as_resolved": "17%"}}}, "atoms_in_the_cell": {"Al": 6, "O": 67, "Si": 29}, "density_g_per_cm3": 2.338, "youngs_modulus_gpa": 65.365, "mean_coordination": 4.029, "mean_bond_length_angstrom": 1.639, "formation_energy_ev_per_atom": -2.962, "static_dielectric_constant": 4.29, "refractive_index": 1.495, "tauc_gap_ev": 7.11, "bulk_modulus_gpa": 36.303, "shear_modulus_gpa": 27.237, "electronic_dielectric_constant": 2.211, "hse06_gap_between_levels_at_gamma_ev": 6.184, "failures": [], "structure_from_the_learned_potential": {"cubic_cell_side_angstrom": 11.372, "positions_angstrom": {"Al": [[10.158, 5.237, 5.985], [6.062, 3.694, 4.74], [4.107, 2.21, 6.88], [8.743, 9.134, 1.255], [3.915, 9.592, 11.205], [10.734, 0.564, 9.758]], "O": [[6.199, 2.922, 3.215], [8.784, 7.561, 2.004], [7.996, 10.288, 2.327], [2.55, 8.554, 9.904], [2.921, 9.953, 5.782], [0.304, 8.516, 8.296], [6.982, 6.083, 0.747], [9.194, 2.254, 7.714], [9.846, 6.567, 4.705], [2.846, 6.228, 2.938], [9.871, 9.291, 4.698], [0.447, 10.338, 10.204], [8.021, 8.899, 11.063], [8.903, 5.108, 2.552], [5.454, 4.568, 10.383], [2.158, 6.415, 8.329], [0.021, 6.252, 6.915], [3.266, 9.208, 1.361], [5.603, 1.958, 9.931], [4.618, 7.087, 8.791], [1.764, 3.811, 10.098], [6.599, 10.963, 10.324], [3.945, 0.585, 7.308], [7.321, 0.503, 4.401], [4.294, 4.508, 4.286], [6.918, 3.521, 0.819], [1.783, 3.992, 3.696], [4.446, 3.409, 8.1], [10.538, 0.628, 0.098], [8.977, 4.816, 7.1], [5.295, 6.892, 3.809], [6.647, 5.265, 5.264], [9.85, 0.294, 3.649], [1.278, 10.869, 1.307], [9.736, 0.054, 6.264], [1.847, 4.572, 1.175], [0.595, 10.951, 5.112], [2.885, 2.786, 5.806], [0.334, 1.793, 9.057], [8.146, 1.575, 2.139], [3.098, 6.08, 10.741], [10.446, 9.448, 1.027], [5.33, 8.72, 10.869], [7.329, 0.593, 7.049], [6.758, 8.704, 8.709], [2.039, 10.448, 8.174], [1.583, 9.133, 3.471], [4.448, 9.436, 7.77], [4.064, 11.273, 10.853], [9.443, 7.904, 6.837], [0.941, 4.02, 7.678], [5.78, 1.194, 1.054], [2.804, 11.159, 3.4], [10.48, 4.257, 4.607], [4.868, 5.097, 1.698], [7.005, 3.633, 8.38], [7.676, 2.899, 5.767], [9.972, 6.705, 9.141], [2.323, 5.364, 5.879], [10.566, 4.152, 9.643], [5.676, 7.469, 6.479], [9.406, 5.676, 0.1], [7.591, 7.799, 4.868], [0.139, 5.841, 2.724], [0.537, 6.065, 10.783], [5.467, 2.14, 5.675], [9.429, 11.302, 8.831]], "Si": [[10.375, 10.838, 4.92], [8.92, 0.65, 7.513], [6.717, 9.322, 10.271], [0.531, 3.351, 9.134], [3.374, 10.5, 7.238], [11.292, 10.651, 0.503], [5.45, 8.188, 7.911], [10.422, 5.639, 10.279], [6.936, 1.374, 5.68], [1.314, 9.442, 9.153], [1.498, 5.461, 7.239], [10.574, 7.441, 7.872], [6.298, 6.829, 5.124], [3.178, 7.023, 9.444], [1.972, 10.322, 4.552], [2.286, 10.053, 2.27], [8.182, 3.45, 7.302], [8.318, 0.273, 3.072], [6.723, 2.28, 1.838], [9.133, 7.987, 5.221], [1.829, 5.111, 11.047], [10.165, 5.379, 3.492], [5.5, 0.657, 10.892], [5.605, 3.402, 9.22], [4.391, 5.758, 3.093], [2.789, 4.083, 4.947], [8.484, 6.165, 1.332], [1.62, 5.198, 2.629], [6.009, 4.818, 0.529]]}}, "structure_relaxed_by_dft": {"cubic_cell_side_angstrom": 11.331, "positions_angstrom": {"Al": [[10.128, 5.213, 5.972], [6.03, 3.694, 4.708], [4.079, 2.212, 6.852], [8.727, 9.095, 1.266], [3.903, 9.529, 11.15], [10.692, 0.552, 9.738]], "O": [[6.162, 2.913, 3.192], [8.753, 7.528, 2.02], [7.968, 10.25, 2.321], [2.564, 8.524, 9.874], [2.926, 9.907, 5.782], [0.305, 8.489, 8.282], [6.939, 6.081, 0.742], [9.156, 2.235, 7.701], [9.814, 6.541, 4.69], [2.806, 6.215, 2.926], [9.873, 9.264, 4.657], [0.452, 10.3, 10.191], [8.022, 8.873, 11.026], [8.824, 5.072, 2.559], [5.411, 4.571, 10.332], [2.154, 6.392, 8.306], [0.019, 6.244, 6.894], [3.267, 9.14, 1.353], [5.548, 1.957, 9.882], [4.626, 7.04, 8.752], [1.777, 3.798, 10.033], [6.579, 10.93, 10.275], [3.957, 0.589, 7.296], [7.285, 0.504, 4.381], [4.271, 4.5, 4.272], [6.876, 3.515, 0.795], [1.76, 3.961, 3.674], [4.399, 3.426, 8.058], [10.502, 0.635, 0.12], [8.949, 4.805, 7.093], [5.267, 6.888, 3.778], [6.635, 5.258, 5.222], [9.818, 0.32, 3.637], [1.297, 10.834, 1.324], [9.703, 0.035, 6.253], [1.839, 4.533, 1.163], [0.618, 10.947, 5.087], [2.851, 2.757, 5.777], [0.338, 1.765, 9.016], [8.11, 1.575, 2.114], [3.102, 6.061, 10.718], [10.427, 9.412, 1.061], [5.331, 8.678, 10.817], [7.29, 0.581, 7.029], [6.767, 8.676, 8.666], [2.035, 10.423, 8.159], [1.589, 9.094, 3.476], [4.438, 9.398, 7.779], [4.035, 11.21, 10.795], [9.405, 7.896, 6.805], [0.919, 4.004, 7.631], [5.743, 1.184, 1.041], [2.848, 11.103, 3.395], [10.428, 4.224, 4.599], [4.83, 5.081, 1.685], [6.965, 3.615, 8.347], [7.656, 2.89, 5.747], [9.922, 6.682, 9.114], [2.311, 5.352, 5.843], [10.528, 4.123, 9.615], [5.662, 7.457, 6.44], [9.367, 5.643, 0.116], [7.569, 7.798, 4.823], [0.111, 5.804, 2.691], [0.54, 6.044, 10.738], [5.44, 2.15, 5.656], [9.383, 11.241, 8.823]], "Si": [[10.356, 10.816, 4.899], [8.881, 0.632, 7.5], [6.719, 9.289, 10.225], [0.531, 3.328, 9.088], [3.377, 10.465, 7.234], [11.264, 10.621, 0.532], [5.453, 8.153, 7.882], [10.379, 5.613, 10.247], [6.904, 1.373, 5.664], [1.316, 9.412, 9.136], [1.492, 5.447, 7.208], [10.525, 7.424, 7.849], [6.281, 6.823, 5.083], [3.19, 6.986, 9.412], [1.991, 10.29, 4.546], [2.306, 9.999, 2.271], [8.153, 3.439, 7.281], [8.286, 0.282, 3.059], [6.684, 2.276, 1.816], [9.113, 7.971, 5.183], [1.832, 5.085, 11.001], [10.106, 5.342, 3.479], [5.463, 0.653, 10.837], [5.56, 3.403, 9.177], [4.354, 5.75, 3.077], [2.766, 4.059, 4.921], [8.439, 6.138, 1.339], [1.594, 5.167, 2.61], [5.966, 4.817, 0.516]]}}, "run_times": ["melt and quench on the learned potential PET-MAD-S 1.6 (with VASP's single points, to correct its pressure), 4 runs (97 to 102 atoms): 5,007 to 5,556 s each on 4 vCPUs (AMD EPYC).", "r²SCAN+rVV10 relaxation in VASP, 6 runs (97 to 102 atoms): 191 to 400 s each on 16 vCPUs (AMD EPYC, Intel Xeon).", "r²SCAN response to a field in VASP, 4 runs (97 to 102 atoms): 709 to 927 s each on 16 vCPUs (AMD EPYC, Intel Xeon).", "r²SCAN+rVV10 force constants in VASP, 4 runs (97 to 102 atoms): 413 to 784 s each on 16 vCPUs (AMD EPYC, Intel Xeon).", "r²SCAN+rVV10 elastic constants in VASP, 6 runs (97 to 102 atoms): 454 to 1,148 s each on 16 vCPUs (AMD EPYC, Intel Xeon).", "HSE06 levels in VASP, 4 runs (97 to 102 atoms): 81 to 132 s each on 16 vCPUs (AMD EPYC, Intel Xeon).", "r²SCAN optical spectrum in VASP, 4 runs (97 to 102 atoms): 403 to 768 s each on 16 vCPUs (AMD EPYC, Intel Xeon).", "r²SCAN response to a field in VASP (again, by damped steps, as the Born charges had missed their sum rule) (97 atoms): 1,264 s on 16 vCPUs (AMD EPYC).", "melt and quench on the learned potential PET-MAD-S 1.6, 2 runs (102 atoms): 7,763 to 7,839 s each on 4 vCPUs (AMD EPYC)."]}